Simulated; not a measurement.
{"formula": "BAs", "space_group": "F-43m", "property": "a dopant's or impurity's charge states, levels and formation energy", "of": {"defect": "interstitial Cu"}, "series": ["Guests between the atoms in BAs (F-43m)", "Cu between the atoms in different crystals"], "results": {"r²SCAN": {"method": {"name": "r²SCAN supercell at one k-point, searched from several starting structures in PBEsol, corrected for its size, and set against HSE06's band edges, with the energies of the states that are stable or nearly so from a larger supercell of 128 atoms at four k-points", "program": "VASP 6.6.1 for the supercells and the alignment of the band edges, and our DFT code for the host's permittivities, gap in HSE06 and competing phases, with our own scripts for the search, the relaxations and the size correction", "known_error": "As it's run here, against 10 measured levels of interstitials (all in Si or Ge), this method was 0.08 eV off on average, or 7% of the gap (18% at worst), where guessing mid-gap is 27% off. Any that it didn't find in the gap (2) count as at its edge. That passed our mark. The tests of the method as it's run here weren't blind: the calculation, and our rules for which values count, were refined after results on those cases had been seen, though nothing was fitted to them. Formation energies were checked only for 8 interstitial 3d metals in Si, and were 0.43 eV (16%) from measured ones on average, and mostly too low.", "formation_energies": "They are VASP's, all lowered by 0.05 eV, which is our DFT code's difference from it on single points at a charge of +1, each with its own elements. That is because VASP's PAW files here are lighter."}, "values": {"host_band_gap_in_HSE06_eV": 1.83, "stable_charges": [1, 0], "transition_levels": [{"charges": "+1/0", "rests_on": "a hydrogen-like model with r²SCAN's band mass", "above_valence_band_eV": 1.78, "below_conduction_band_eV": 0.05, "kind": "shallow donor"}], "formation_energy_with_fermi_level_at_valence_band_top_eV": {"+1": 2.77, "0": 4.56}, "formation_energy_with_fermi_level_in_mid_gap_eV": 3.69, "growth_for_these_energies": {"favours_the_defect": "most", "chemical_potentials_from_elements_at_0_K_eV": {"Cu": -0.09}, "in_equilibrium_with": ["the phases into which the crystal would decompose, in its place", "elemental As", "solid CuAs₁₀ (structure by analogy)"]}}, "bader_charges": {"method": "Bader's partition of r²SCAN's density in our DFT code, on VASP's structures and spins, in units of e. They are usually much smaller than formal charges.", "by_the_cell's_charge": {"+1": {"guest": 0.41, "nearest_neighbours": [{"element": "B", "count": 4, "mean_charge": 0.07, "in_the_perfect_crystal": 0.21}, {"element": "As", "count": 6, "mean_charge": -0.22, "in_the_perfect_crystal": -0.21}]}}}, "second_code": {"method": "Our DFT code repeated the stable states in r²SCAN as single points on VASP's structures and spins, with its own PAW files and its own energies of the elements. It then searched each for a lower electronic state, with the spin free and the atoms held. The structures, the band edges, any change in a larger supercell and any hydrogen-like estimate are taken from the first calculation, so those aren't checked.", "formation_energy_from_the_elements_in_mid_gap": {"VASP_eV": 3.65, "dft_eV": 3.6, "difference_as_percent": -1.3}, "search_by_charge": {"+1": "It found no state more than 0.05 eV lower."}}}, "HSE06": {"method": {"name": "HSE06 supercell at one k-point, with the atoms relaxed from where r²SCAN left them after a search in PBEsol, and corrected for its size, with r²SCAN's changes of energy in a larger supercell of 128 atoms at four k-points", "program": "Our DFT code, after the semilocal runs in VASP 6.6.1, with our own scripts for the search, the relaxations and the size correction", "known_error": "As it's run here, against 9 measured levels of interstitials (all in Si or Ge), this method was 0.13 eV off on average, or 12% of the gap (28% at worst), where guessing mid-gap is 26% off. Any that it didn't find in the gap (2) count as at its edge. That missed our pass mark, since it lacked over a fifth of the levels. It gave no value for 1 more. The tests of the method as it's run here weren't blind: the calculation, and our rules for which values count, were refined after results on those cases had been seen, though nothing was fitted to them."}, "values": {"host_band_gap_eV": 1.83, "stable_charges": [1, 0], "transition_levels": [{"charges": "+1/0", "rests_on": "a hydrogen-like model with r²SCAN's band mass", "above_valence_band_eV": 1.78, "below_conduction_band_eV": 0.05, "kind": "shallow donor"}]}}, "DD-RSH-CAM": {"method": {"name": "DD-RSH-CAM supercell at one k-point, with the atoms relaxed from where r²SCAN left them after a search in PBEsol, and corrected for its size, with r²SCAN's changes of energy in a larger supercell of 128 atoms at four k-points", "program": "Our DFT code, after the semilocal runs in VASP 6.6.1, with our own scripts for the search, the relaxations and the size correction", "known_error": "As it's run here, against 9 measured levels of interstitials (all in Si or Ge), this method was 0.23 eV off on average, or 20% of the gap (54% at worst), and mostly too high, where guessing mid-gap is 26% off. Any that it didn't find in the gap (2) count as at its edge. That missed our pass mark, since it lacked over a fifth of the levels. It gave no value for 1 more. The tests of the method as it's run here weren't blind: the calculation, and our rules for which values count, were refined after results on those cases had been seen, though nothing was fitted to them."}, "values": {"host_band_gap_eV": 1.79, "stable_charges": [1, 0], "transition_levels": [{"charges": "+1/0", "rests_on": "a hydrogen-like model with r²SCAN's band mass", "above_valence_band_eV": 1.75, "below_conduction_band_eV": 0.05, "kind": "shallow donor"}]}}}, "agreement": "The functionals r²SCAN, HSE06 and DD-RSH-CAM agree that this defect can turn positive (a donor level), and that it is stable at a charge of +1 and 0. A level counts here however deep it is, and needn't dope the crystal. The one level that can be compared is (+1/0): r²SCAN, HSE06 and DD-RSH-CAM make it shallow by the same hydrogen-like model, and differ by 1% of the gap. These results aren't independent: the hybrids start from r²SCAN's structures and spins, or from each other's, and try no other charge, and r²SCAN takes HSE06's band edges.", "formation_energy_from_the_elements_in_mid_gap": {"about": "The guest comes from its element at 0 K, and any atom that it replaces returns to its own, so no compound limits their chemical potentials. The Fermi level is in the middle of HSE06's gap, and each method has its own lowest charge there. The elements have r²SCAN's structures and magnetic orders in each method, but for weak moments and moves worth under 0.05 eV, and any change that r²SCAN found in a larger supercell is added in each. Unless it's noted otherwise, the r²SCAN and rev-vdW-DF2 values are VASP's, shifted by our DFT code's difference from it on single points in r²SCAN. The HSE06 value comes from the same code and supercells as its levels, with no dispersion forces. The rev-vdW-DF2 value comes from single points in VASP on r²SCAN's structures and spins, at each charge within 0.5 eV of the lowest in r²SCAN. HSE06's and rev-vdW-DF2's formation energies haven't been checked against measurements.", "r²SCAN": {"program": "VASP, shifted towards our DFT code", "charge": 1, "energy_eV": 3.6}, "HSE06": {"program": "our DFT code", "charge": 1, "energy_eV": 3.44, "by_charge_with_fermi_level_at_valence_band_top_eV": {"+1": 2.52}}, "rev-vdW-DF2": {"program": "VASP, shifted towards our DFT code", "charge": 1, "energy_eV": 3.62}, "agreement": {"on_the_sign": "they agree", "spread_eV": 0.18, "spread_as_percent_of_the_mean_size": 5}}, "explaining_quantities": {"about": "These are for the first supercell, and the charges that came out stable, except those whose energy is only an estimate. Each functional relaxes from the last one's structure, and stops once it's predicted to gain under 8 meV more (16 in r²SCAN, after its first step), so distances may be a few hundredths of an Å off its own minimum, or still the last one's. One k-point can split bonds that should be equal, by as much as 6% for a soft centre in a narrow gap, and so a splitting of that size doesn't show a real distortion. A guest's move off its site may be false too. Orbitals are Kohn–Sham ones at the supercell's one k-point, which misses the band edges, and count from that functional's own valence-band top with no correction for the cell's charge, so they aren't transition levels. The nearest atoms needn't all be bonded.", "host_band_edges_on_r²SCAN's_structure_with_the_mean_potentials_aligned": {"r²SCAN": {"valence_band_top_eV": 0.0, "conduction_band_bottom_eV": 1.37}, "HSE06": {"valence_band_top_eV": -0.3, "conduction_band_bottom_eV": 1.52}}, "host_static_permittivity_in_r²SCAN_principal_values": [9.4, 9.4, 9.4], "r²SCAN": {"moments_and_shares": "within VASP's atomic spheres", "by_charge": {"+1": {"no_atom_moved_in_this_functional": true, "nearest_atoms_Å": {"B": [2.11, 2.12, 2.14, 2.14], "As": [2.44, 2.47, 2.47, 2.48, 2.49, 2.52]}, "largest_move_of_a_host_atom_Å": 0.09, "the_cell's_moment_μB": 0, "highest_filled_orbital": {"eV": -0.34, "percent_on_the_guest": 3}, "lowest_empty_orbital": {"eV": 1.78, "percent_on_the_guest": 12}}}}, "HSE06": {"moments_and_shares": "Hirshfeld's and Voronoi's, in our DFT code", "by_charge": {"+1": {"no_atom_moved_in_this_functional": true, "nearest_atoms_Å": {"B": [2.11, 2.12, 2.14, 2.14], "As": [2.44, 2.47, 2.47, 2.48, 2.49, 2.52]}, "largest_move_of_a_host_atom_Å": 0.09, "the_cell's_moment_μB": 0, "highest_filled_orbital": {"eV": -0.42, "percent_on_the_guest": 2}, "lowest_empty_orbital": {"eV": 2.29, "percent_on_the_guest": 4}}}}, "DD-RSH-CAM": {"moments_and_shares": "Hirshfeld's and Voronoi's, in our DFT code", "by_charge": {"+1": {"nearest_atoms_Å": {"B": [2.12, 2.13, 2.15, 2.15], "As": [2.44, 2.47, 2.47, 2.48, 2.48, 2.51]}, "largest_move_of_a_host_atom_Å": 0.09, "the_cell's_moment_μB": 0, "highest_filled_orbital": {"eV": -0.42, "percent_on_the_guest": 1}, "lowest_empty_orbital": {"eV": 2.26, "percent_on_the_guest": 3}}}}}, "structure": {"host": {"relaxed_in": "r²SCAN", "relaxed_by": "our DFT code", "cell": {"a": 4.784}, "sites": [["B", "4a", 0, 0, 0], ["As", "4c", 0.25, 0.25, 0.25]], "starting_structure": "a measured one from the Crystallography Open Database"}, "defect_in_r²SCAN": {"supercell_vectors_Å": [[-7.177, 0.0, 7.177], [0.0, 7.177, 7.177], [-7.177, 7.177, 0.0]], "the_16_nearest_atoms_from_the_guest_by_charge_Å": {"+1": [["B", -1.23, 1.24, -1.18], ["B", 1.25, -1.25, -1.17], ["B", -1.2, -1.23, 1.28], ["B", 1.23, 1.21, 1.28], ["As", 0.01, -0.01, -2.44], ["As", -2.47, 0.01, 0.05], ["As", -0.01, 2.47, 0.04], ["As", 2.48, -0.02, 0.05], ["As", 0.02, -2.49, 0.05], ["As", 0.01, -0.01, 2.52], ["B", -1.2, -1.22, -3.55], ["B", 1.22, 1.2, -3.55], ["B", -3.59, -1.22, -1.16], ["B", 1.22, 3.6, -1.16], ["B", 3.61, 1.2, -1.16], ["B", -1.2, -3.61, -1.16]]}}}, "notes": {"on all the methods": ["Charges from +3 to −1 were calculated, in a supercell of 54 atoms whose images lie 10.1 Å apart. There, at one mean-value k-point, away from Γ, VASP relaxed 24 defect structures with PBEsol, and then, with r²SCAN, the best at each charge that the defect held. A relaxation stops, often at its first step in the second functional, once it is predicted to gain under 4 meV more in the first or 8 meV in the second (16 after its first step), and that gain is counted. One that runs out of steps may have up to 50 meV left. The size correction (after Kumagai and Oba) uses a static permittivity of 9.4. Of the structures in PBEsol, 12 began from random places, at a charge of +1. Where PBEsol left other forms near the best there, the lowest few were relaxed in r²SCAN too. That stage found no clearly lower state that is counted.", "Only its likeliest places and some random ones were calculated, so a lower one may have been missed.", "A guest that takes a host atom's site, and leaves that atom between the others, can count as this defect too, but the search often misses such forms. The values aren't compared with those of the two as separate defects, which may cost less.", "Only the nearest neighbours are listed, so longer bonds may be left out.", "Every value leaves out spin–orbit coupling, which in r²SCAN narrows the host's gap by 0.07 eV (5%).", "The host was relaxed with its symmetry kept. On a coarser k-mesh that both codes took, VASP's gap with the supercell's PAW files differs from our DFT code's in HSE06 by +0.004 eV (+0.2%), and in DD-RSH-CAM by +0.047 eV (+2.6%). The conduction-band bottom is set by our DFT code's gap, so depths below it from VASP's cells would change by as much against VASP's own.", "DD-RSH-CAM's share of exact exchange comes from the electronic permittivity in r²SCAN, and wasn't made self-consistent. Fitted to the screening in the random-phase approximation on r²SCAN's bands, its inverse range is 1.37 Å⁻¹.", "The search can still miss a lower structure. In 91 settled defects of a random sample, twelve further random starting structures at each charge that they held lowered the least energy at some Fermi level by over 0.1 eV in 11, in r²SCAN's first supercell. The median of those falls was 0.4 eV (17% of the gap), and the largest 1.9 eV. Counting unstable charges too, 27 of 424 states fell by over 0.1 eV. This record's values include no such further random structures.", "To scale any error here, 0.1 eV is 5.5% of this crystal's gap in HSE06. The tests and other runs of ours that the methods' notes cite mostly used earlier builds of the programs."], "on r²SCAN": ["Aligned by the mean electrostatic potential, HSE06's valence-band top lies 0.30 eV below r²SCAN's, and its conduction-band bottom 0.15 eV above r²SCAN's, whose gap is 1.37 eV with the supercell's settings. Unless it is said below, a deep level stays put while those edges move, so its depth changes by that edge's shift.", "With r²SCAN, VASP also relaxed the states that are stable or nearly so in a larger supercell, of 128 atoms whose images lie 13.5 Å apart, and corrected them likewise. That changed their energies by −0.04 eV at +1. In that cell they and the perfect crystal were last relaxed with four k-points in place of one, which by itself changed their energies by up to 0.01 eV. The results include those changes, while the structures are the first cell's. Any other charge takes the change of the nearest one that was repeated. Counting from the valence-band top, the first cell alone gave (+1/0) shallow, about 0.046 eV from the conduction-band bottom by a hydrogen-like model.", "The level (+1/0) is shallow: no deeper state of its electron was found by a search that began in PBEsol, and a hydrogen-like model with a calculated band mass of 0.29 free-electron masses binds it by roughly 0.046 eV.", "At a charge of +1, it has 4 B at 2.11 to 2.14 Å and 6 As at 2.44 to 2.52 Å.", "These energies put the crystal 23 meV per atom above its competing phases of other formulas, which is within the functional's error, so it is taken as level with them, which narrows the chemical potentials' range or fixes them. From its element at 0 K, whatever else that would form, it costs 0.09 eV less.", "Where Cu has a partly filled d or f shell, its levels are less sure, since r²SCAN misplaces such a shell.", "The chemical potentials rest on energies at 0 K in r²SCAN, by our DFT code, of the elements, the host and any competing phases, each relaxed within its symmetry and searched for lower magnetic states in small cells. Those phases were picked from lists of known and predicted crystals by earlier calculations and learned potentials' estimates, so one may have been missed. Unmeasured cells that seem to be only the host with a little of the guest weren't counted.", "The potentials depend on a compound of which our lists have no measured structure. If it isn't really so stable, the defect would usually cost less."], "on HSE06": ["Our DFT code then relaxed the perfect cell and two of the defect's structures in HSE06, on the same lattice. The perfect cell's atoms hardly moved. The valence-band top is the perfect cell's highest level, moved by HSE06's step from its k-point to the true top, and the gap of 1.8 eV is HSE06's by our DFT code.", "At each structure's end our DFT code searched for a lower electronic state, with the net spin free. The atoms were held in that search, so it can miss a state that is lower only once they have moved. For the states that count it found none more than 0.03 eV lower.", "With r²SCAN, VASP also relaxed the states that are stable or nearly so in a larger supercell, of 128 atoms whose images lie 13.5 Å apart, and corrected them likewise. That changed their energies by −0.04 eV at +1. In that cell they and the perfect crystal were last relaxed with four k-points in place of one, which by itself changed their energies by up to 0.01 eV. HSE06 wasn't run in that cell, and its energies at those charges are given the same changes. Any other charge takes the change of the nearest one that was repeated.", "As the Fermi level rises through the gap, the defect's charge goes from +1 to 0. (+1/0) is shallow: no deeper state of its electron was found, and a hydrogen-like model with a calculated band mass of 0.29 free-electron masses binds it by roughly 0.046 eV. No negative state was found to be stable in the gap.", "Counting from the valence-band top, the study from r²SCAN's energies, in the same gap, has (+1/0) shallow, about 0.046 eV from the conduction-band bottom by a hydrogen-like model.", "At a charge of +1, it has 4 B at 2.11 to 2.14 Å and 6 As at 2.44 to 2.52 Å.", "In HSE06 some of the charge is in a band at a charge of 0, so that state is left out.", "The defect's own relaxation in HSE06 gained 0.00 eV at +1.", "Where Cu has a partly filled d or f shell, its levels are less sure, since its starting structures and spins come from semilocal functionals, and a hybrid too can misplace such a shell.", "These further numbers aren't settled. A state at a charge of 0 isn't counted, since some of the charge is in a band. If it is counted, then by HSE06's own states, at +1 and 0, (+1/0) lies 0.11 eV inside the conduction band. The energy of so spread an electron depends on the cell. At its one k-point, the perfect crystal's lowest empty level lies 0.59 eV above the conduction-band bottom, and the electron gains up to 0.18 eV by exchange with itself.", "A shallow level's depth isn't the hybrid's own, since the model takes the mass and permittivity that the study in r²SCAN used."], "on DD-RSH-CAM": ["Our DFT code then relaxed the perfect cell and two of the defect's structures in DD-RSH-CAM, on the same lattice. The perfect cell's atoms hardly moved. The valence-band top is the perfect cell's highest level, moved by DD-RSH-CAM's step from its k-point to the true top, and the gap of 1.8 eV is DD-RSH-CAM's by our DFT code. DD-RSH-CAM's share of exact exchange falls from 100% at short range to 11% at long range, which is the inverse of the crystal's electronic permittivity, and is half way between at 0.3 Å.", "At each structure's end our DFT code searched for a lower electronic state, with the net spin free. The atoms were held in that search, so it can miss a state that is lower only once they have moved. For the states that count it found none more than 0.03 eV lower.", "With r²SCAN, VASP also relaxed the states that are stable or nearly so in a larger supercell, of 128 atoms whose images lie 13.5 Å apart, and corrected them likewise. That changed their energies by −0.04 eV at +1. In that cell they and the perfect crystal were last relaxed with four k-points in place of one, which by itself changed their energies by up to 0.01 eV. DD-RSH-CAM wasn't run in that cell, and its energies at those charges are given the same changes. Any other charge takes the change of the nearest one that was repeated.", "As the Fermi level rises through the gap, the defect's charge goes from +1 to 0. (+1/0) is shallow: no deeper state of its electron was found, and a hydrogen-like model with a calculated band mass of 0.29 free-electron masses binds it by roughly 0.046 eV. No negative state was found to be stable in the gap.", "Counting from the valence-band top, the study from r²SCAN's energies, in HSE06's gap of 1.8 eV, has (+1/0) shallow, about 0.046 eV from the conduction-band bottom by a hydrogen-like model.", "At a charge of +1, it has 4 B at 2.12 to 2.15 Å and 6 As at 2.44 to 2.51 Å.", "In DD-RSH-CAM some of the charge is in a band at a charge of 0, so that state is left out.", "The defect's own relaxation in DD-RSH-CAM gained 0.00 eV at +1.", "Where Cu has a partly filled d or f shell, its levels are less sure, since its starting structures and spins come from semilocal functionals, and a hybrid too can misplace such a shell.", "These further numbers aren't settled. A state at a charge of 0 isn't counted, since some of the charge is in a band. If it is counted, then by DD-RSH-CAM's own states, at +1 and 0, (+1/0) lies 0.05 eV inside the conduction band. The energy of so spread an electron depends on the cell. At its one k-point, the perfect crystal's lowest empty level lies 0.58 eV above the conduction-band bottom, and the electron gains up to 0.22 eV by exchange with itself.", "A shallow level's depth isn't the hybrid's own, since the model takes the mass and permittivity that the study in r²SCAN used."]}, "run_times": ["HSE06 single point, with a search for lower states, in our DFT code (54 atoms): 106 s on 8 vCPUs (AMD EPYC).", "HSE06 relaxation, with a search for lower states, in our DFT code, 3 runs (54 to 55 atoms): 50 to 675 s each on 8 vCPUs (AMD EPYC, Intel Xeon).", "HSE06 band edges of the host in our DFT code (2 atoms): 7 s on 16 vCPUs (AMD EPYC).", "DD-RSH-CAM single point, with a search for lower states, in our DFT code (54 atoms): 122 s on 8 vCPUs (AMD EPYC).", "DD-RSH-CAM relaxation, with a search for lower states, in our DFT code, 3 runs (54 to 55 atoms): 62 to 401 s each on 8 vCPUs (AMD EPYC, Intel Xeon).", "DD-RSH-CAM band edges of the host in our DFT code (2 atoms): 8 s on 16 vCPUs (AMD EPYC).", "HSE06 single point of a reference in our DFT code (1 atoms): 14 s on 8 vCPUs (AMD EPYC).", "r²SCAN single point, with a search for lower states, in our DFT code, 2 runs (54 to 55 atoms): 23 to 111 s each on 8 vCPUs (AMD EPYC, Intel Xeon).", "r²SCAN single point of a reference in our DFT code (1 atoms): 4 s on 8 vCPUs (AMD EPYC)."]}